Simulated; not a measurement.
{"fragment": "CNH2", "formula": "CH2N", "face": "HfN(100)", "about": "Part of a network of reactions for the thermal atomic layer deposition of HfN on itself. The slab was cut from the crystal at rev-vdW-DF2's lattice (a = 4.529 Å), and is 6.9 Å thick, with its lowest 50% of atoms held and Hf and N outermost. In rev-vdW-DF2 it had the lowest surface energy of 6 endings with the film's own formula, of 6 low-index faces that aren't polar, each in its smallest cell. In rev-vdW-DF2's tests of this slab with Cl, CO and an adatom, a finer k-mesh than the energies' moved an energy of adsorption by up to 0.02 eV (1.1%), a wider cell (where the site was the same) by 0.01 eV (0.6%), and more held layers by 0.07 eV (3.0%), where the percentages are of those energies' mean size. Its low work function can bring the program's warning of density in the vacuum, but 7.5 Å more vacuum moved the energies of NH₃, NH₂ and Br by at most 0.001 eV (0.1% of their binding). Vibrations are taken on a rigid slab, so by the reduced mass the stretch of a bond to one of its N, other than H's, can be a quarter or more too low.", "method": "Plane-wave PAW DFT. rev-vdW-DF2 made the structures and vibrations, from starts that learned potentials proposed, and r²SCAN+rVV10, optB88-vdW and RPBE are single points on those structures. optB88-vdW is close kin to rev-vdW-DF2, so their agreement shows little, and RPBE has no dispersion, so it binds large fragments too weakly. A star marks what is adsorbed. Each fragment is alone in its cell on a clean face, where a film that grows is crowded and rough. Energies are electronic, with no zero-point energy unless they say so. The slab is Hf40N40, with its lowest 40 atoms held, in a cell of 1.03 nm² by 22.5 Å, with a dipole correction. Its k-mesh is 2×2 shifted for structures and 3×3 for energies, which are extrapolated from a Gaussian smearing of 0.2 eV. Each energy had a search for lower electronic states. rev-vdW-DF2's also tested for a magnet, and the other methods have spin only where it found one. Free molecules and solids were relaxed in rev-vdW-DF2 too, in cells and meshes of their own, and each method has one cutoff for them and the slab. Atoms count as bonded within 1.22 times the sum of their covalent radii plus 0.1 Å, and hollows of different stacking aren't told apart. Wavenumbers are with the slab held still, so by the reduced mass the stretch of a bond to one of its atoms is too low, by up to about half where that atom is much the lighter.", "search": "The learned potential PET-MAD relaxed 40 starts, which were made by docking it at random sites. It then tried 16 changes to the lowest. Another learned potential relaxed 96 more starts. DFT relaxed 5 of the proposed structures.", "known_errors": ["Against 9 binding energies of H, O and small molecules on Ru, Rh and Ir, derived from measurements, the mean absolute error was 0.33 eV (29% of the mean size) in rev-vdW-DF2, 0.49 (43%) in r²SCAN+rVV10, 0.33 (29%) in optB88-vdW and 0.29 (25%) in RPBE. In rev-vdW-DF2, all of them were too strong. RPBE's error is mostly that of NH₃ and two alkanes, which it binds too weakly or not at all. In rev-vdW-DF2, 7 differences between them of over 0.2 eV (0.61 on average) were 25% off, and 100% had the right sign. So rev-vdW-DF2 missed our pass mark (0.2 eV and 25%, with differences under 50% off and 85% right in sign). Trends between faces are barely tested. No measured case had a halogen, a precursor or a large ligand, or was on Mo or a compound.", "A random 75 early fragments were searched again, about three times as hard and from another seed. In rev-vdW-DF2 that found a state over 0.1 eV lower (3% of a mean formation energy) in 6 of them, by at most 0.8 eV. The larger ones among them had had about 50 to 65 starts on PET-MAD, where later ones have 112."], "formation_energy_eV": {"reaction": "CH4(g) + NH3(g) → CNH2* + 2.5 H2(g)", "rev-vdW-DF2": 2.34, "r²SCAN+rVV10": 2.4, "optB88-vdW": 2.29, "RPBE": 3.17, "range": "0.88 eV, 35% of their mean size (0.11 eV without RPBE)", "signs": "agree"}, "in_rev-vdW-DF2": {"bonded": "C to 2 Hf and 1 N; N to 1 Hf", "bonds_to_the_slab_Å": {"C1–N(s)": [1.46], "C1–Hf(s)": [2.35, 2.38], "N2–Hf(s)": [2.42]}, "own_bonds_Å": {"C1–N2": 1.53, "N2–H3": 1.03, "N2–H4": 1.02}, "bader_charge_e": -0.59, "bader_charges_e": {"C1": -0.21, "N2": -1.06, "H3": 0.33, "H4": 0.35}, "work_function_eV": {"clean": 2.87, "with_it": 2.72}, "d_band_centre_of_the_bonded_atoms_when_clean_eV": 1.44, "largest_move_of_a_slab_atom_Å": 0.23, "wavenumbers_cm-1": "192 220 273 433 514 657 837 987 1068 1573 3278 3368", "poses_and_their_eV_above_it_on_the_structures_mesh": [["C to 2 Hf and 1 N; N to 1 Hf", 0.0], ["C to 2 Hf", 0.19]], "structure_Å": "C1 0.00 0.00 1.16; N2 -1.00 0.82 1.97; H3 -0.56 1.54 2.56; H4 -1.51 0.20 2.61; Hf(s) 1.98 -0.62 -0.01; Hf(s) -1.06 -1.69 -0.08; N(s) -0.12 0.43 -0.23; Hf(s) -2.17 1.46 -0.05"}, "run_times": ["a search for a fragment's poses with the learned potential PET-MAD (84 atoms): 181 s on 16 vCPUs (Intel Xeon).", "relaxations with a learned potential, and not DFT (84 atoms): 9 s on one shared H100.", "rev-vdW-DF2 relaxation of a slab, 6 runs (80 to 84 atoms): 41 to 300 s each on 16 vCPUs (AMD EPYC, Intel Xeon).", "rev-vdW-DF2 single point on a slab, with a search for lower electronic states, 3 runs (80 to 84 atoms): 29 to 471 s each on 16 vCPUs (AMD EPYC).", "r²SCAN+rVV10 single point on a slab, with a search for lower electronic states, 2 runs (80 to 84 atoms): 223 to 399 s each on 16 vCPUs (AMD EPYC, Intel Xeon).", "optB88-vdW single point on a slab, with a search for lower electronic states, 2 runs (80 to 84 atoms): 93 to 164 s each on 16 vCPUs (AMD EPYC, Intel Xeon).", "RPBE single point on a slab, with a search for lower electronic states, 2 runs (80 to 84 atoms): 51 to 80 s each on 16 vCPUs (AMD EPYC).", "rev-vdW-DF2 force constants of an adsorbate by finite differences in the DFT code (84 atoms): 816 s on 16 vCPUs (Intel Xeon)."]}